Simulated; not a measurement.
{"formula": "MoSb2Se", "space_group": "P2_1/c", "property": "relaxed structure and formation energy", "method": {"name": "r²SCAN", "program": "dft", "known_error": "On compounds other than oxides and halides in our tests, it missed measured formation enthalpies by 0.06 eV per atom and volumes by 1.6% on average. Its competing phases and elements may have used any of our builds. Put on one zero, their energies agreed within 0.13 meV per atom in nine of ten, but about one magnetic run in fifty ended in another state."}, "notes": ["A learned potential took the relaxation's first steps, and DFT finished it. No distortion of lower symmetry was looked for, except any that an order of spins or orbitals brings, so the crystal may be unstable against one.", "The values with spin–orbit coupling rest on a further run, with no atom moved. All the others leave it out.", "The hull is built from a list of measured and predicted phases of these elements, in the same method. Most of those were relaxed by a learned potential and then loosely by DFT, which in a few left the potential's cell as it was.", "In our tests the cohesive energies of 22 transition metals missed by 0.4 eV per atom on average, and a compound carries its elements' errors in proportion.", "The states at the Fermi level are averaged over about 0.1 eV.", "A label such as Mo1 counts that element's sites, in the structure's order.", "The formation energy is relative to bcc Mo, rhombohedral Sb and trigonal Se.", "Our list of phases has no other structure of this formula, so none was compared."], "values": {"formation_energy_eV_per_atom": -0.314, "energy_above_hull_meV_per_atom": 0, "cohesive_energy_eV_per_atom": 3.63, "band_gap_eV": 0.0, "states_at_fermi_level_per_eV_per_atom": 0.22, "unenhanced_sommerfeld_coefficient_mJ_per_K2_per_mol_of_atoms": 0.51, "density_g_per_cm3": 6.84, "volume_Å3_per_atom": 25.39, "magnetic_order": "none", "formation_energy_with_spin_orbit_eV_per_atom": -0.312, "band_gap_with_spin_orbit_eV": 0.0, "states_at_fermi_level_with_spin_orbit_per_eV_per_atom": 0.23, "dimensions_of_bonding": 3, "is_polar": false, "nearest_neighbours_Å": {"Mo–Se": 2.49, "Mo–Sb": 2.83, "Sb–Sb": 2.87}, "neighbours": {"Mo1 and Mo2": "3 Se at 2.49 to 2.51 Å, 4 Mo (2 at 2.80 to 2.81 and 2 at 3.29 to 3.31 Å) and 3 Sb at 2.83 to 2.88 Å", "Sb1 and Sb2": "3 Sb at 2.87 to 2.91 Å [trigonal pyramid]", "Sb3 and Sb4": "3 Mo at 2.83 to 2.88 Å and 5 Sb (1 at 2.88 and 4 at 3.29 to 3.30 Å)", "Se1 and Se2": "3 Mo at 2.49 to 2.51 Å"}, "lowest_mixture_of_other_formulas": [{"formula": "Sb", "share_of_atoms": 0.5}, {"formula": "MoSe2", "space_group": "P6_3/mmc", "share_of_atoms": 0.375, "formation_energy_eV_per_atom": -0.746, "structure_is_from": "the Materials Project"}, {"formula": "Mo", "share_of_atoms": 0.125}], "energy_above_that_mixture_meV_per_atom": -34}, "structure": {"cell": {"a": 6.62, "b": 6.601, "c": 18.634, "beta": 93.78}, "sites": [["Mo", "4e", 0.1717, 0.1241, 0.0052], ["Mo", "4e", 0.172, 0.6256, 0.0054], ["Sb", "4e", 0.3031, 0.0951, 0.2757], ["Sb", "4e", 0.3021, 0.6545, 0.2753], ["Sb", "4e", 0.4263, 0.1248, 0.4266], ["Sb", "4e", 0.4259, 0.6246, 0.4261], ["Se", "4e", 0.0882, 0.1252, 0.5991], ["Se", "4e", 0.0873, 0.625, 0.5993]], "relaxed_in": "r²SCAN", "before_relaxation": {"source": "a measured one from the Crystallography Open Database", "space_group": "P2_1/c", "cell": {"a": 6.573, "b": 6.494, "c": 18.299, "beta": 94.25}, "sites": [["Mo", "4e", 0.1751, 0.1247, 0.0057], ["Mo", "4e", 0.1752, 0.6251, 0.0059], ["Sb", "4e", 0.2973, 0.1001, 0.2719], ["Sb", "4e", 0.297, 0.6501, 0.2718], ["Sb", "4e", 0.4253, 0.1253, 0.4242], ["Sb", "4e", 0.4253, 0.6256, 0.424], ["Se", "4e", 0.086, 0.1249, 0.602], ["Se", "4e", 0.0856, 0.6247, 0.602]]}}, "measured": ["Measured at an unlisted temperature: a = 6.573 Å, b = 6.494 Å, c = 18.299 Å and β = 94.25° (Kleinke, Chemical Communications, 2000; COD 7115169). The relaxed volume is 4.3% larger. In the measured cell, the relaxed fractional coordinates put every atom within 0.09 Å of its measured place."], "notes_on_the_results": {"notes": ["Through its 3 Se, each Mo shares edges with 2 Mo, and corners with 2 Mo (Mo–Se–Mo 83°). That count leaves out Sb.", "The relaxed crystal is itself among the listed phases, one from the Materials Project, and the Materials Project or the COD lists a sample in its space group.", "No moments survive from a start with parallel spins."]}, "run_times": {"relaxation_and_ground_state": ["The learned potential PET-MAD, first guess at the structure, which DFT may not use (32 atoms): 16 s on 4 vCPUs (Intel Xeon).", "r²SCAN single point, 4 runs (32 atoms): from 15 s (50 k-points, light settings) to 41 s (112 k-points) on 16 vCPUs (AMD EPYC), summing to 1.7 min.", "r²SCAN relaxation (32 atoms, 50 k-points, 6 steps): 42 s on 16 vCPUs (AMD EPYC).", "r²SCAN single point with band energies (32 atoms, 60 k-points, bands at 102 k-points): 76 s on 16 vCPUs (AMD EPYC).", "r²SCAN single point with density of states (32 atoms, 30 k-points, 240-point k-mesh for the density of states): 34 s on 16 vCPUs (AMD EPYC).", "r²SCAN+SOC single point with density of states (32 atoms, 30 k-points, 240-point k-mesh for the density of states): 2.6 min on 16 vCPUs (AMD EPYC).", "Together these used 1.8 vCPU-hours."]}}